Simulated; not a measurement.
{"formula": "MgMnPt4Al2", "space_group": "R-3m", "property": "plasma frequency and Fermi velocity", "method": {"name": "r²SCAN", "program": "The DFT code and BoltzTraP2 26.3.1", "known_error": "In our tests on 28 metals, its plasma frequencies missed the measured ones by 13% in the median and were mostly too high, most of all in the magnets Fe and FeSn, at 1.7 and 2.6 times the measured."}, "notes": ["BoltzTraP2 interpolated the bands from 512 irreducible k-points. The sums over the Fermi surface are at 300 K, without spin–orbit coupling. The plasma frequency is Drude's, unscreened. All electrons are taken to have one mean free path λ, which isn't calculated. Correlations that make electrons heavier are left out.", "These are the figures of the magnetic order that is given, and can change much with that order.", "The remaining notes are on the crystal's structure and ground state.", "r²SCAN can give a metal moments that are too large, or that the real one lacks, and can choose the wrong order."], "values": {"plasma_frequency_eV": 6.64, "rms_fermi_velocity_1e5_m_per_s": 8.01, "resistivity_times_mean_free_path_1e-16_ohm_m2": 9.22, "lowest_plasma_frequency_eV": 6.33, "highest_plasma_frequency_eV": 6.79, "resistivity_times_mean_free_path_along_best_axis_1e-16_ohm_m2": 8.89, "resistivity_times_mean_free_path_along_worst_axis_1e-16_ohm_m2": 9.95, "spin_polarisation_of_current_percent": 13}, "structure": {"cell": {"a": 4.367, "c": 21.423}, "sites": [["Mg", "3a", 0, 0, 0], ["Mn", "3b", 0, 0, 0.5], ["Pt", "6c", 0, 0, 0.1258], ["Pt", "6c", 0, 0, 0.376], ["Al", "6c", 0, 0, 0.25]], "relaxed_in": "r²SCAN", "starting_structure": "a calculated one from the Alexandria database"}, "ground_state": {"method": "r²SCAN", "program": "dft", "energy_above_hull_meV_per_atom": 66, "magnetic_order": "ferromagnetic"}, "notes_on_the_results": {"notes": ["The plasma frequency is 6.79 eV in the ab plane and 6.33 along c, with a root mean square of 6.64.", "The resistivity times λ is 8.89 × 10⁻¹⁶ Ω m² in the ab plane and 9.95 along c, with a harmonic mean of 9.22.", "The mean plasma frequency is 4.99 eV for the majority spin and 4.38 eV for the minority spin, which add in squares. In these sums the two spins have 0.17 and 0.22 states per eV and atom, with root-mean-square velocities of 9.11 and 7.04 × 10⁵ m/s. With one relaxation time, the current's spin polarisation is 13%, in favour of the majority spin."]}, "run_times": {"this_property": ["r²SCAN single point with band energies, 5 runs (8 atoms, 864 k-points, spin-polarised): from 8 s (bands at 88 k-points) to 19 s (bands at 512 k-points) on 16 vCPUs (AMD EPYC), summing to 82 s.", "BoltzTraP2, band interpolation and Boltzmann transport, 3 runs (8 atoms): from 25 s (9 bands, 169 irreducible k-points) to 30 s (9 bands, 512 irreducible k-points) on 4 vCPUs (AMD EPYC), summing to 81 s.", "Together these used 27 vCPU-minutes."]}}